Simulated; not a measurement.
{"formula": "ErCu(TeO3)2Br", "space_group": "P2_1/c", "property": "band gap and magnetic moments under pressure", "method": {"name": "r²SCAN, from cells of slightly less and more volume with the shape and atoms relaxed, at 0 K", "program": "our DFT code", "known_error": "In our tests of r²SCAN on nine mostly stiff crystals without moments, the gap's dE/d ln V was on average 1.0 eV from the measured one and its dE/dP 7 meV per GPa, though a soft crystal's error per GPa can be many times that, and those tests say nothing of a magnet's slopes; none of those tests used our PAW files with 4f in the core."}, "notes": ["The remaining notes are on the crystal's structure and ground state.", "Er is calculated as trivalent, with its 4f electrons held in the core, so their moment and levels are left out. Its PAW file is pslibrary's, regenerated with an added f projector that was set by agreement with VASP.", "r²SCAN can choose the wrong magnetic order, or give one to a crystal that really has none."], "caution": "Some of these results are doubtful; see the notes after them.", "values": {"gap_slope_with_pressure_meV_per_GPa": null, "gap_slope_with_log_volume_eV": null, "least_direct_gap_slope_with_log_volume_eV": null, "log_moment_slope_with_log_volume": -0.07, "hydrostatic_bulk_modulus_GPa": 48.7}, "structure": {"cell": {"a": 5.376, "b": 14.864, "c": 9.295, "beta": 97.69}, "sites": [["Er", "4e", 0.2473, 0.088, 0.483], ["Cu", "4e", 0.2377, 0.2336, 0.2023], ["Te", "4e", 0.2521, 0.6411, 0.7703], ["Te", "4e", 0.2617, 0.5992, 0.2783], ["Br", "4e", 0.2436, 0.1006, 0.9599], ["O", "4e", 0.0052, 0.1707, 0.6177], ["O", "4e", 0.0173, 0.6851, 0.1977], ["O", "4e", 0.1219, 0.5216, 0.1304], ["O", "4e", 0.3813, 0.5388, 0.8741], ["O", "4e", 0.4736, 0.1469, 0.313], ["O", "4e", 0.4919, 0.2078, 0.6142]], "relaxed_in": "r²SCAN", "starting_structure": "a measured one from the Crystallography Open Database"}, "ground_state": {"method": "r²SCAN", "program": "our DFT code", "energy_above_hull_meV_per_atom": 0, "band_gap_eV": 1.82, "magnetic_order_without_4f_moments": "antiferromagnetic"}, "notes_on_the_results": {"notes": ["With 2% less and more volume (steps of 0.02 in ln V), and the shape and atoms relaxed, in the same magnetic order, the pressure changes by +1.01 and −0.94 GPa, which is a bulk modulus of 48.7 GPa. Each 1% of volume changes a by 0.14%, b by 0.17% and c by 0.68%, and the angles too.", "The r²SCAN gap changes by +61 meV when squeezed and by −71 meV when stretched. Those make no single slope. The squeezed side alone gives a dE/d ln V of −3.07 eV and the stretched side −3.54, and neither counts as a result.", "The least direct gap changes by +61 meV when squeezed and by −71 meV when stretched. Those make no single slope. The squeezed side alone gives a dE/d ln V of −3.07 eV and the stretched side −3.53, and neither counts as a result.", "The integral of the spin density's size, which is 0.10 μB per atom, changes by +0.14% when squeezed and by −0.13% when stretched, so d ln m/d ln V is −0.07.", "Spin–orbit coupling is left out. With Te it can narrow the gap, and change its slope.", "The remaining notes are on the crystal's structure and ground state.", "Without a U, the gap in r²SCAN of a compound with moments on an open d shell can be several times too narrow."]}, "run_times": {"this_property": ["Our DFT code, r²SCAN relaxation in a fixed cell, 9 runs (88 atoms, 32 k-points, spin-polarised): from 4.9 min to 17 min (both of those: 6 steps) on 16 vCPUs, summing to 1.9 h.", "Our DFT code, r²SCAN single point with band energies, 3 runs (88 atoms, 32 k-points, spin-polarised): from 3.0 min (bands at 52 k-points) to 7.8 min (bands at 53 k-points) on 16 vCPUs, summing to 17 min.", "Together these used 34 vCPU-hours."]}}